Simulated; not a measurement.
{"formula": "Sn5SbTe4", "space_group": "I4/mmm", "property": "Mössbauer parameters", "of": {"nucleus": "119Sn"}, "method": {"name": "r²SCAN+rVV10", "program": "dft", "known_error": "In our tests its isomer shifts missed 27 measured ones by 0.12 mm/s on average, and its splittings were typically a quarter off, and too large for tin(II)."}, "notes": ["The parameters are for atoms at rest. Velocities are for the γ ray of 23.87 keV. The splitting has the sign of eQVzz, for the excited level's tabulated quadrupole moment Q of −132 mb (Stone, IAEA, INDC(NDS)-0833, 2021). A site's number counts its element's sites in the structure's order.", "The isomer shift is against CaSnO₃ or SnO₂, from the density at the nucleus by a straight line that is fitted to the measured shifts of 27 sites. How well it ranks similar crystals hasn't been tested.", "Spin–orbit coupling is left out, which can move the gradients at and beside Sn, Sb and Te. In our tests it moved some heavy elements' by next to nothing, and Bi's in Bi₂Se₃ by over half."], "values": {"sites": {"Sn1": {"isomer_shift_mm_per_s": 2.82, "quadrupole_splitting_mm_per_s": -1.03, "Vzz_1e21_V_per_m2": 12.4, "asymmetry": 0, "Vzz_axis": "along c (towards a neighbouring Te)"}, "Sn2": {"isomer_shift_mm_per_s": 3.42, "quadrupole_splitting_mm_per_s": -0.05, "Vzz_1e21_V_per_m2": 0.64, "asymmetry": 0, "Vzz_axis": "along c (towards a neighbouring Te)"}, "Sn3": {"isomer_shift_mm_per_s": 3.3, "quadrupole_splitting_mm_per_s": 0.48, "Vzz_1e21_V_per_m2": -5.73, "asymmetry": 0, "Vzz_axis": "along c (along its bonds to Sb and Te)"}}, "mean_isomer_shift_mm_per_s": 3.25}, "structure": {"cell": {"a": 4.423, "c": 31.597}, "sites": [["Sn", "2a", 0, 0, 0], ["Sn", "4e", 0, 0, 0.2011], ["Sn", "4e", 0, 0, 0.4031], ["Sb", "2b", 0, 0, 0.5], ["Te", "4e", 0, 0, 0.0995], ["Te", "4e", 0, 0, 0.3003]], "relaxed_in": "r²SCAN+rVV10", "starting_structure": "a calculated one from the Alexandria database"}, "ground_state": {"method": "r²SCAN+rVV10", "program": "dft", "energy_above_hull_meV_per_atom": 17, "magnetic_order": "none"}, "notes_on_the_results": {"notes": ["By Löwdin's projections, Sn1's valence shell holds 1.71 s and 2.19 p electrons, of which the p orbital along the axis of Vzz holds 0.64 electrons, and the two across it 0.78 each on average; Sn2's valence shell holds 1.86 s and 2.00 p electrons, of which the p orbital along the axis of Vzz holds 0.66 electrons, and the two across it 0.67 each on average; Sn3's valence shell holds 1.82 s and 2.05 p electrons, of which the p orbital along the axis of Vzz holds 0.72 electrons, and the two across it 0.66 each on average. These counts move charge from anions to cations, so they compare only between sites with like neighbours, and to about 0.03 electron. In our tests an imbalance of under 0.2 electron followed the gradient poorly. In a few test crystals an s electron was worth about +3.6 mm/s of shift, and a p electron −0.4."]}, "run_times": {"this_property": ["r²SCAN+rVV10 single point with electric field gradients, 2 runs (10 atoms): 10 s (675 k-points) and 22 s (1,323 k-points) on 16 vCPUs (AMD EPYC).", "r²SCAN+rVV10 single point (10 atoms, 288 k-points): 36 s on 4 vCPUs (AMD EPYC).", "Together these used 11 vCPU-minutes."]}}